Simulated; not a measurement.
{"formula": "Mg2GaVO6", "space_group": "R3", "property": "infrared spectrum", "method": {"name": "r²SCAN, from the harmonic vibrations at Γ and the Born charges", "program": "dft", "known_error": "In our tests of r²SCAN on 200 measured infrared and Raman lines of 41 crystals, half of the frequencies were within 1.6% and nine in ten within 7%, soft ones worst, but no intensity was compared with a measurement."}, "notes": ["By symmetry, the optical modes are 9A + 9E, seen in both Raman and infrared spectra.", "Only a few kinds of bond are examined in naming a mode's motion, so it may also stretch others.", "The lines are at their harmonic, transverse frequencies. Stability away from Γ wasn't calculated. Intensities are areas, averaged over directions and for a mole of the formula as it's written. A relative one has the largest as 100. Brackets give the direction of the field that is absorbed. Only the main shares of the kinetic energy are given.", "The remaining notes are on the crystal's structure and ground state.", "In our tests on thirteen oxides of pentavalent V, the gap in r²SCAN was from 13% narrower than the measured one to 30% wider, and more often wider."], "caution": "Some of these results are doubtful; see the notes after them.", "structure": {"cell": {"a": 5.047, "c": 13.56}, "sites": [["Mg", "3a", 0, 0, 0], ["Mg", "3a", 0, 0, 0.4943], ["Ga", "3a", 0, 0, 0.7234], ["V", "3a", 0, 0, 0.21], ["O", "9b", 0.0047, 0.3748, 0.9326], ["O", "9b", 0.0438, 0.682, 0.77]], "relaxed_in": "r²SCAN", "starting_structure": "a calculated one from the Alexandria database"}, "values": {"infrared_active_lines": 18, "strongest_line_cm-1": 483, "its_intensity_km_per_mol": 2016, "total_intensity_km_per_mol": 9816, "highest_polar_longitudinal_frequency_cm-1": 825, "lines": [{"frequency_cm-1": 120, "symmetry": "A (∥ c)", "relative_intensity": 24, "raman_active": true, "kinetic_energy": "Ga 63%, O 30%"}, {"frequency_cm-1": 178, "symmetry": "E (⊥ c)", "relative_intensity": 16, "raman_active": true, "kinetic_energy": "O 51%, Ga 33%"}, {"frequency_cm-1": 265, "symmetry": "E (⊥ c)", "relative_intensity": 29, "raman_active": true, "kinetic_energy": "O 71%, V 20%"}, {"frequency_cm-1": 274, "symmetry": "A (∥ c)", "relative_intensity": 0, "raman_active": true, "kinetic_energy": "Mg 75%, V 19%"}, {"frequency_cm-1": 309, "symmetry": "E (⊥ c)", "relative_intensity": 2, "raman_active": true, "kinetic_energy": "Mg 62%, O 18%"}, {"frequency_cm-1": 312, "symmetry": "A (∥ c)", "relative_intensity": 25, "raman_active": true, "kinetic_energy": "O 52%, Mg 40%"}, {"frequency_cm-1": 339, "symmetry": "E (⊥ c)", "relative_intensity": 14, "raman_active": true, "kinetic_energy": "Mg 50%, O 47%"}, {"frequency_cm-1": 368, "symmetry": "E (⊥ c)", "relative_intensity": 17, "raman_active": true, "kinetic_energy": "O 67%, Mg 25%"}, {"frequency_cm-1": 395, "symmetry": "A (∥ c)", "relative_intensity": 29, "raman_active": true, "kinetic_energy": "O 83%, Mg 16%"}, {"frequency_cm-1": 426, "symmetry": "A (∥ c)", "relative_intensity": 2, "raman_active": true, "kinetic_energy": "V 44%, Mg 35%, O 17%"}, {"frequency_cm-1": 450, "symmetry": "E (⊥ c)", "relative_intensity": 60, "raman_active": true, "kinetic_energy": "O 69%, Mg 23%"}, {"frequency_cm-1": 459, "symmetry": "A (∥ c)", "relative_intensity": 2, "raman_active": true, "kinetic_energy": "O 94%"}, {"frequency_cm-1": 483, "symmetry": "E (⊥ c)", "relative_intensity": 100, "raman_active": true, "kinetic_energy": "O 81%, Mg 16%"}, {"frequency_cm-1": 556, "symmetry": "A (∥ c)", "relative_intensity": 8, "raman_active": true, "kinetic_energy": "O 95%"}, {"frequency_cm-1": 641, "symmetry": "A (∥ c)", "relative_intensity": 32, "raman_active": true, "kinetic_energy": "O 94%", "motion": "stretches Ga–O and V–O"}, {"frequency_cm-1": 647, "symmetry": "E (⊥ c)", "relative_intensity": 88, "raman_active": true, "kinetic_energy": "O 68%, V 25%", "motion": "stretches V–O"}, {"frequency_cm-1": 670, "symmetry": "E (⊥ c)", "relative_intensity": 32, "raman_active": true, "kinetic_energy": "O 92%", "motion": "stretches Ga–O and V–O"}, {"frequency_cm-1": 789, "symmetry": "A (∥ c)", "relative_intensity": 6, "raman_active": true, "kinetic_energy": "O 95%", "motion": "stretches V–O"}]}, "ground_state": {"method": "r²SCAN", "program": "dft", "energy_above_hull_meV_per_atom": 101, "magnetic_order": "none"}, "notes_on_the_results": {"notes": ["The second strongest line, at 647 cm⁻¹, is 88% as strong as the strongest, so a small error could make them change places.", "The Born charges, as means over directions and each element's atoms, are 2.15 for Mg, 3.67 for Ga, 5.19 for V and −2.19 for O. A line's dipole needn't follow from the mean Born charges, since their principal values run from 1.50 to 2.43 for Mg and from −4.07 to −1.24 for O.", "The stiffness against its softest strain is too small, or too uncertain, to tell whether the structure is mechanically stable."]}, "run_times": {"this_property": ["r²SCAN DFPT Γ-point phonons, permittivity and Born charges with their ground state (10 atoms, 162 k-points, further k-points of its own for the field's response): 33 s on 16 vCPUs (Intel Xeon)."]}}